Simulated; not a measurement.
{"formula": "Na2Mg2P3O9N", "space_group": "P2_13", "property": "effective masses", "method": {"name": "r²SCAN without spin–orbit coupling or phonons, as the bare bands' conductivity masses, averaged over each edge's carriers at 300 K", "program": "The DFT code and BoltzTraP2 26.3.1", "known_error": "We have no test on bands as narrow as its holes', whose masses depend strongly on the functional, and whose real carriers often hop as small polarons, while in our tests the electrons' masses of 12 semiconductors were 8% off HSE06's."}, "notes": ["The distance to the next band is the least at one k-point, among the states within 0.1 eV of the edge.", "The remaining notes are on the crystal's structure and ground state.", "The gap in r²SCAN is typically 20 to 30% too narrow, by our tests."], "values": {"electron_mass_mₑ": 0.5, "electron_density_of_states_mass_mₑ": 0.5, "effective_density_of_conduction_states_at_300_K_per_cm3": 8.7e+18, "conduction_bottom_at": "Γ", "distance_to_the_next_conduction_band_eV": 1.69, "hole_mass_mₑ": 20, "hole_density_of_states_mass_mₑ": 19, "effective_density_of_valence_states_at_300_K_per_cm3": 2.2e+21, "valence_top_at": "Γ", "distance_to_the_next_valence_band_eV": 0.0}, "structure": {"cell": {"a": 9.238}, "sites": [["Na", "4a", 0.0377, 0.0377, 0.0377], ["Na", "4a", 0.7942, 0.7942, 0.7942], ["Mg", "4a", 0.3983, 0.3983, 0.3983], ["Mg", "4a", 0.5768, 0.5768, 0.5768], ["P", "12b", 0.0908, 0.261, 0.3415], ["O", "12b", 0.0041, 0.1333, 0.3993], ["O", "12b", 0.0132, 0.8711, 0.222], ["O", "12b", 0.0481, 0.806, 0.8263], ["N", "4a", 0.1994, 0.1994, 0.1994]], "relaxed_in": "r²SCAN", "starting_structure": "a measured one from the Crystallography Open Database"}, "ground_state": {"method": "r²SCAN", "program": "dft", "energy_above_hull_meV_per_atom": 0, "magnetic_order": "none"}, "notes_on_the_results": {"notes": ["Two bands meet at the valence top, to within 5 meV."]}, "run_times": {"this_property": ["r²SCAN single point with band energies, 5 runs (68 atoms, 3×3×3 k-mesh): from 28 s (bands at 11 k-points) to 8.6 min (bands at 320 k-points) on 16 vCPUs (AMD EPYC), summing to 17 min.", "BoltzTraP2, band interpolation and Boltzmann transport (68 atoms, 17 bands, 93 irreducible k-points): 4 s on 4 vCPUs (Intel Xeon).", "Together these used 4.6 vCPU-hours."]}}